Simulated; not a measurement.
{"formula": "CsKPtF6", "space_group": "P-31c", "property": "Bader charges", "method": {"name": "r²SCAN, with Bader's analysis of the density", "program": "our DFT code", "known_error": "In our tests on over 100 crystals, our DFT code's and VASP's mean charges of an element differed by 0.01 e in the median, and by about 0.3 e at most, in perchlorates, where our DFT code's match a calculation with all the electrons."}, "notes": ["A Bader charge is not an oxidation state: in a salt it's usually smaller, and in an alloy it also counts how the atoms share the space.", "Our own script averages the atoms' charges, and gives any maximum of the density on a bond between two like atoms of a non-metal or metalloid to those atoms.", "The values leave out spin–orbit coupling.", "The remaining notes are on the crystal's structure and ground state.", "In our tests on compounds of Rh, Ir, Pd, Pt or Au with oxygen or a halogen, the gap in r²SCAN was typically 30 to 50% narrower than HSE06's, which may itself be too wide.", "With spin–orbit coupling a gap in r²SCAN is usually too narrow, so it needn't be nearer the real one than the gap without."], "values": {"mean_charges_e": {"Cs": 0.96, "K": 0.91, "Pt": 2.02, "F": -0.65}, "mean_basin_volumes_Å3": {"Cs": 37.9, "K": 20.1, "Pt": 12.4, "F": 16.9}}, "structure": {"cell": {"a": 6.345, "c": 11.461}, "sites": [["Cs", "2b", 0, 0, 0], ["K", "2c", "1/3", "2/3", 0.25], ["Pt", "2d", "2/3", "1/3", 0.25], ["F", "12i", 0.0798, 0.4154, 0.6533]], "relaxed_in": "r²SCAN", "starting_structure": "a calculated one from the Alexandria database"}, "ground_state": {"method": "r²SCAN", "program": "our DFT code", "energy_above_hull_meV_per_atom": 48, "magnetic_order": "none"}, "notes_on_the_results": {"notes": ["The basins leave out 14% of the cell, where the density is under 0.001 electrons per bohr³."]}, "run_times": {"this_property": ["Our DFT code, r²SCAN single point with Bader charges (18 atoms, 144 k-points): 33 s on 4 vCPUs (Intel Xeon)."]}}